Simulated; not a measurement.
{"formula": "BaPtGa3", "space_group": "Cmcm", "property": "relaxed structure and formation energy", "method": {"name": "r²SCAN", "program": "our DFT code", "known_error": "On alloys and other crystals with few anions or none in our tests, it missed measured formation enthalpies by 0.05 eV per atom and volumes by 1.5% on average. Its competing phases and elements may have used any of our builds. Put on one zero, their energies agreed within 0.13 meV per atom in nine of ten, but about one magnetic run in fifty ended in another state."}, "notes": ["A learned potential took the relaxation's first steps, and DFT finished it. No distortion of lower symmetry was looked for, except any that an order of spins or orbitals brings, so the crystal may be unstable against one.", "The values with spin–orbit coupling rest on a further run, with no atom moved. All the others leave it out. In our tests on six compounds, our DFT code and VASP differed by 0.01 eV per atom on average in the coupling's effect on the formation energy.", "The hull is built from a list of measured and predicted phases of these elements, in the same method. Most of those were relaxed by a learned potential and then loosely by DFT, which in a few left the potential's cell as it was.", "In our tests the cohesive energies of 22 transition metals missed by 0.4 eV per atom on average, and a compound carries its elements' errors in proportion.", "The states at the Fermi level are averaged over about 0.1 eV.", "A label such as Ga1 counts that element's sites, in the structure's order.", "The formation energy is relative to bcc Ba, fcc Pt and α-Ga."], "values": {"formation_energy_eV_per_atom": -0.721, "energy_above_hull_meV_per_atom": 0, "cohesive_energy_eV_per_atom": 3.97, "band_gap_eV": 0.0, "states_at_fermi_level_per_eV_per_atom": 0.34, "unenhanced_sommerfeld_coefficient_mJ_per_K2_per_mol_of_atoms": 0.8, "density_g_per_cm3": 8.3, "volume_Å3_per_atom": 21.66, "magnetic_order": "none", "formation_energy_with_spin_orbit_eV_per_atom": -0.708, "band_gap_with_spin_orbit_eV": 0.0, "states_at_fermi_level_with_spin_orbit_per_eV_per_atom": 0.35, "dimensions_of_bonding": 3, "is_polar": false, "nearest_neighbours_Å": {"Pt–Ga": 2.57, "Ba–Ga": 3.35}, "neighbours": {"Ba": "12 Ga at 3.35 to 3.52 Å and 4 Pt (2 at 3.44 and 2 at 3.60 Å)", "Pt": "5 Ga (1 at 2.57 and 4 at 2.58 Å) and 4 Ba (2 at 3.44 and 2 at 3.60 Å)", "Ga1": "1 Pt at 2.57 Å, 4 Ga at 2.72 Å and 4 Ba (2 at 3.35 and 2 at 3.41 Å)", "Ga2": "2 Pt at 2.58 Å, 6 Ga (2 at 2.72 and 4 at 3.14 to 3.34 Å) and 4 Ba (2 at 3.46 and 2 at 3.52 Å)"}, "shortest_distances_of_other_pairs_Å": {"Pt–Pt": 3.93}, "lowest_mixture_of_other_formulas": [{"formula": "BaGa4", "space_group": "I4/mmm", "share_of_atoms": 0.5, "formation_energy_eV_per_atom": -0.509, "structure_is_from": "the Materials Project"}, {"formula": "BaPt2Ga2", "space_group": "P2_1/c", "share_of_atoms": 0.5, "formation_energy_eV_per_atom": -0.92, "structure_is_from": "the Materials Project"}], "energy_above_that_mixture_meV_per_atom": -6}, "structure": {"cell": {"a": 6.499, "b": 10.626, "c": 6.272}, "sites": [["Ba", "4c", 0, 0.2561, 0.25], ["Pt", "4c", 0, 0.6112, 0.25], ["Ga", "4c", 0, 0.8534, 0.25], ["Ga", "8e", 0.2432, 0, 0]], "relaxed_in": "r²SCAN", "before_relaxation": {"source": "a calculated one, made by putting other elements into a structure from the Materials Project or the Crystallography Open Database and relaxing it with the learned potential PET-OMat", "space_group": "Cmcm", "cell": {"a": 6.623, "b": 10.544, "c": 6.482}, "sites": [["Ba", "4c", 0, 0.25, 0.25], ["Pt", "4c", 0, 0.6153, 0.25], ["Ga", "4c", 0, 0.8577, 0.25], ["Ga", "8e", 0.2551, 0, 0]]}}, "notes_on_the_results": {"notes": ["Another structure of this formula, one built by analogy with a form of CaPtGa₃, in space group I4mm, lies 15 meV per atom above the crystal.", "No moments survive from a start with parallel spins."]}, "run_times": {"relaxation_and_ground_state": ["The learned potential PET-MAD, first guess at the structure, which DFT may not use (10 atoms): 9 s on 4 vCPUs (AMD EPYC).", "Our DFT code, r²SCAN single point, 4 runs (10 atoms): from 11 s (144 k-points, light settings) to 19 s (384 k-points) on 4 vCPUs (AMD EPYC), summing to 60 s.", "Our DFT code, r²SCAN relaxation, 2 runs (10 atoms): 12 s (384 k-points, 5 steps) and 13 s (180 k-points, 7 steps) on 16 vCPUs (AMD EPYC).", "Our DFT code, r²SCAN single point with band energies (10 atoms, 192 k-points, bands at 179 k-points): 16 s on 16 vCPUs (AMD EPYC).", "Our DFT code, r²SCAN single point with density of states (10 atoms, 90 k-points, 720-point k-mesh for the density of states): 11 s on 16 vCPUs (AMD EPYC).", "Our DFT code, r²SCAN+SOC single point with density of states (10 atoms, 90 k-points, 720-point k-mesh for the density of states): 32 s on 16 vCPUs (AMD EPYC).", "Together these used 27 vCPU-minutes."]}}